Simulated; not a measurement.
{"formula": "SrSO4", "space_group": "Pnma", "property": "surface energy and band edges", "of": {"face": "(0 0 1)", "termination": "O, with O at 0.33 Å and Sr at 0.79 Å beneath it as cut"}, "method": {"name": "r²SCAN on a slab, with HSE06 for the band edges that are marked so", "program": "dft", "known_error": "In our tests on ten faces, ionisation energies were on average 0.4 eV off in HSE06 and 0.8 in r²SCAN, and up to 1.1 and 1.7 too low (MgO), and seven faces' affinities 0.3 and 0.4 eV off on average, and up to 0.9 and 1.2; the surface energy is untested."}, "notes": ["The band edges are the crystal's own, and leave out the face's states in the gap.", "The cut breaks 17.9 Sr–O (2.52 to 2.82 Å) bonds per nm², for the two new faces together.", "The slab is bare and stoichiometric. A learned potential (PET-OMat) chose its cut and starting positions, from which r²SCAN relaxed it, with its middle held. A reconstruction may have been missed.", "The remaining notes are on the crystal's structure and ground state.", "The gap in r²SCAN is typically 20 to 30% too narrow, by our tests."], "caution": "Some of these results are doubtful; see the notes after them.", "values": {"surface_energy_J_per_m2": 0.44, "ionisation_energy_eV": 7.81, "electron_affinity_eV": 0.83, "ionisation_energy_hse06_eV": 8.68, "electron_affinity_hse06_eV": 0.59, "gap_at_face_eV": 6.4, "filled_surface_states_above_valence_top_eV": 0.33, "empty_surface_states_below_conduction_bottom_eV": 0.26, "tensile_surface_stress_averaged_over_directions_N_per_m": 1.2, "outer_atoms_move_out_from_slab_middle_A": {"O": 0.05}}, "structure": {"cell": {"a": 8.361, "b": 5.353, "c": 6.883}, "sites": [["Sr", "4c", 0.1838, 0.25, 0.1572], ["S", "4c", 0.0629, 0.25, 0.6842], ["O", "4c", 0.1952, 0.25, 0.542], ["O", "4c", 0.4057, 0.25, 0.9095], ["O", "8d", 0.0781, 0.0249, 0.8104]], "relaxed_in": "r²SCAN", "starting_structure": "a measured one from the Crystallography Open Database", "slab": {"atoms": 72, "thickness_A": 20.6, "surface_cell": {"a": 5.35, "b": 8.36, "gamma": 90.0}}}, "ground_state": {"method": "r²SCAN", "program": "dft", "energy_above_hull_meV_per_atom": 0, "magnetic_order": "none"}, "notes_on_the_results": {"notes": ["The lowest of the face's empty states lies only 1.09 eV under the vacuum level, and so may reach well outside the face.", "The gap is wider than any in our tests, so the band edges may be off by more than in those."]}, "run_times": {"this_property": ["The learned potential PET-OMat, first guess at the structure, which DFT may not use (24 atoms): 13 s on 4 vCPUs (AMD EPYC).", "The learned potential PET-OMat, screening and relaxations of candidate slabs, 3 runs (at most 128 atoms): from 3.5 min (1 face) to 26 min (12 faces) on 16 vCPUs, summing to 37 min.", "r²SCAN relaxation in a fixed cell, 8 runs (cell with vacuum): from 22 s (48 atoms, 9 k-points, 6 steps) to 2.5 min (144 atoms, 6 k-points, 12 steps) on 16 vCPUs (AMD EPYC), summing to 7.2 min.", "r²SCAN single point, 10 runs (cell with vacuum): from 12 s (48 atoms, 6 k-points) to 57 s (144 atoms, 6 k-points) on 16 vCPUs (AMD EPYC), summing to 4.8 min.", "r²SCAN single point, 5 runs: from 11 s (24 atoms, 36 k-points) to 57 s (48 atoms, 12 k-points, cell with vacuum) on 4 vCPUs (AMD EPYC), summing to 2.3 min.", "r²SCAN single point with band energies, 4 runs (cell with vacuum): from 77 s (72 atoms, 12 k-points, bands at 22 k-points) to 2.1 min (144 atoms, 6 k-points, bands at 14 k-points) on 16 vCPUs (AMD EPYC), summing to 7.2 min.", "r²SCAN single point with band energies, 2 runs (24 atoms, bands at 1 k-point): 11 s (24 k-points) and 11 s (36 k-points) on 4 vCPUs (AMD EPYC).", "HSE06 single point with band energies (24 atoms, 24 k-points, bands at 3 k-points): 18 s on 16 vCPUs (AMD EPYC).", "HSE06 single point, 4 runs (cell with vacuum): from 65 s (48 atoms, 6 k-points) to 87 s (96 atoms, 2 k-points) on 16 vCPUs (AMD EPYC), summing to 4.9 min.", "Together these used 16 vCPU-hours.", "These runs were for 4 cuts of its faces together."]}}